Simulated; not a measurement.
{"formula": "TiTa3C2As2", "space_group": "P3m1", "property": "optical response and colour of a metal", "method": {"name": "r²SCAN", "program": "dft", "known_error": "In our tests on 21 metals, its reflectance near 633 nm missed the measured one by 4 percentage points in the median, but by 19 to 28 in copper, TiN and AuAl₂, and in an earlier test by 38 in VN."}, "notes": ["The spectrum is that of independent particles, without local fields or spin–orbit coupling. The free electrons' damping isn't calculated, but taken as 0.1 eV. The transitions between bands are smeared by 0.1 eV, and their lifetimes, which would smooth peaks and dips, are left out.", "A reflectance is a flat surface's at normal incidence, and the colour is that of its mirror reflection in daylight. They and ε are means over polarisations. The film is free-standing and has that mean ε, and the sunlight is AM1.5G. The sphere is far smaller than the wavelength, and a value for a range is a mean over photon energy.", "The lowest plasmon is taken as the first energy at which ε₁ rises through zero with an ε₂ under 2, or under 5 if that zero is sharp. The strongest peak of energy loss can lie far higher. Over 8 eV ε₁ often grazes zero, so the plasmon can be many eV wide, and another zero could have counted. Its energy hasn't been tested against measurement."], "values": {"unscreened_plasma_energy_of_free_electrons_eV": 4.32, "least_unscreened_plasma_energy_over_polarisations_eV": 4.12, "polarisation_of_plasmon_and_onset": "along c", "lowest_plasmon_eV": 21.77, "interband_onset_eV": null, "reflectance_percent": {"450 nm": 45, "550 nm": 50, "633 nm": 56, "650 nm": 56}, "permittivity_at_633_nm": {"ε1": 0.67, "ε2": 23}, "interband_ε2": {"0.5 eV": 31, "0.75 eV": 24, "1 eV": 30, "1.25 eV": 31, "1.5 eV": 27, "2 eV": 22, "3 eV": 15, "5 eV": 11}, "colour_CIELAB": {"L*": 77, "a*": 2, "b*": 6, "C*": 6}, "sunlight_absorbed_by_an_opaque_piece_percent": 45, "daylight_through_a_10_nm_film_percent": 24, "width_of_hyperbolic_range_eV": 0.0, "absorption_of_a_small_sphere_in_water_um2_per_um3": {"400 to 700 nm": 13, "700 to 1350 nm": 4.5}, "mean_interband_ε2_from_800_to_2500_nm": 28}, "structure": {"cell": {"a": 3.304, "c": 11.793}, "sites": [["Ti", "1a", 0, 0, 0], ["Ta", "1a", 0, 0, 0.3074], ["Ta", "1b", "1/3", "2/3", 0.4993], ["Ta", "1b", "1/3", "2/3", 0.8121], ["C", "1c", "2/3", "1/3", 0.4035], ["C", "1c", "2/3", "1/3", 0.9081], ["As", "1a", 0, 0, 0.6558], ["As", "1b", "1/3", "2/3", 0.1524]], "relaxed_in": "r²SCAN", "starting_structure": "a calculated one from the Open Quantum Materials Database"}, "ground_state": {"method": "r²SCAN", "program": "dft", "energy_above_hull_meV_per_atom": 9, "magnetic_order": "none"}, "notes_on_the_results": {"notes": ["The free electrons' plasma energy is 4.32 eV (4.1 across c and 4.7 along c). The plasmon is given for light polarised along c, where the crystal conducts best. That polarisation's ε₁ first rises through zero at 0.82 eV, but with an ε₂ of 26 that is too damped to count as a plasmon. The lowest zero that is sharp, or has little loss, is the plasmon at 21.77 eV.", "Up to 8 eV, the mean ε₂ of the transitions between bands has a local peak of 31 at 1.2 eV. For light polarised along c, the ε₂ of the transitions between bands is already over 1 at 0.3 eV, the lowest energy that is looked at, so no onset is given. A clear window, in which it stays under 1 just above the plasmon, is looked for only where the plasmon lies under 5 eV.", "At 633 nm, by axis, ε is 2.4 + 22i across c and −2.8 + 26i along c. Depending on the polarisation, it reflects 53% across c and 60% along c, a contrast of 7 points.", "The absorption of a small sphere of it in water has no strong, clear peak between 0.5 and 5 eV, but rises to 45 μm² per μm³ by 5 eV. The sphere's plasmon needs ε₁ near −3.5 and a small ε₂.", "From 5.18 eV to 5.94 eV, ε₁ is negative for one polarisation and positive for another, and that is the widest of several such stretches. But to count as hyperbolic it has to be larger in size than ε₂ in both, and no such range is 0.05 eV wide. Within that stretch it comes nearest at 5.64 eV, where ε is −0.48 + 9.2i across c and 0.51 + 10i along c."]}, "run_times": {"this_property": ["r²SCAN single point with independent-particle optics (8 atoms, 676 k-points, 103 bands, k·p interpolation between the k-points): 88 s on 4 vCPUs (AMD EPYC)."]}}